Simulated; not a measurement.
{"material": "amorphous Nb₇₁Te₂₉ oxide", "nominal_atomic_percent": {"Nb": 21.16, "O": 70.19, "Te": 8.64}, "how_its_cells_were_made": "The learned potential PET-MAD-S 1.6 cooled 6 melts of about 104 atoms (starting temperature 3300 to 3900 K) at 73 to 87 K/ps, with its pressure corrected to DFT's, to 45% of their starting temperature, and then to 300 K in a few ps. VASP, in r²SCAN+rVV10 without spin, then relaxed each glass's atoms and volume at 0 K. Springs kept the hot anions from pairing. So fast a quench leaves more disorder than a real glass has, and the composition may really crystallise or unmix.", "cell": "Number 5 of 6. One cell's values scatter about the glass's.", "atoms_in_the_cell": {"Nb": 22, "O": 73, "Te": 9}, "structure": {"method": "A learned potential's quench, last relaxed in r²SCAN+rVV10 by our DFT code.", "cubic_cell_side_angstrom": 11.595, "positions_angstrom": {"Nb": [[8.27, 6.09, 0.57], [2.98, 1.54, 3.41], [6.02, 5.39, 3.42], [2.54, 6.68, 4.35], [2.52, 3.36, 9.66], [10.87, 3.44, 8.04], [10.78, 10.86, 3.01], [2.04, 0.64, 11.5], [7.63, 11.22, 3.26], [0.46, 3.57, 4.45], [6.75, 0.18, 6.86], [8.06, 9.31, 10.43], [9.57, 8.12, 5.47], [9.8, 0.09, 0.27], [4.31, 2.72, 6.66], [2.33, 9.83, 4.63], [2.32, 11.44, 7.91], [0.39, 9.57, 11.13], [8.94, 6.17, 8.58], [4.35, 5.99, 6.69], [0.16, 5.88, 10.31], [5.69, 4.91, 9.79]], "O": [[6.21, 0.64, 8.79], [4.29, 5.74, 4.54], [3.64, 10.33, 8.87], [1.27, 8.15, 4.25], [1.87, 5.21, 10.05], [5.88, 10.03, 7.22], [6.76, 11.49, 4.96], [0.06, 5.22, 0.6], [9.09, 4.35, 0.66], [6.38, 3.55, 4.1], [9.98, 9.9, 10.78], [0.05, 0.12, 11.12], [4.52, 5.95, 8.57], [3.9, 0.78, 11.28], [6.12, 9.54, 9.97], [6.07, 7.33, 3.47], [2.57, 6.35, 2.41], [1.29, 5.32, 4.58], [3.97, 2.76, 8.54], [3.29, 4.27, 6.5], [0.72, 10.73, 4.06], [0.56, 0.07, 7.01], [11.54, 9.62, 1.39], [7.34, 5.66, 5.01], [5.51, 7.44, 6.23], [7.9, 8.73, 5.12], [7.02, 1.02, 2.24], [2.52, 9.91, 6.4], [5.73, 4.37, 6.67], [2.0, 0.79, 1.71], [2.11, 10.25, 11.3], [10.85, 3.72, 3.2], [3.96, 2.31, 4.79], [11.14, 5.81, 8.55], [11.1, 3.49, 6.1], [3.32, 11.32, 3.9], [10.62, 9.41, 6.47], [10.83, 0.73, 1.88], [6.61, 3.39, 9.29], [7.32, 5.56, 2.12], [3.4, 0.9, 6.9], [4.48, 1.78, 2.1], [10.91, 3.89, 10.2], [9.46, 6.24, 10.45], [10.24, 8.92, 3.55], [9.29, 6.95, 6.84], [6.17, 2.02, 6.5], [2.08, 0.98, 9.34], [6.29, 1.92, 11.41], [8.62, 8.45, 8.96], [10.29, 6.63, 4.38], [0.47, 7.72, 10.79], [9.09, 4.34, 8.05], [7.81, 8.02, 0.09], [9.54, 7.02, 1.69], [1.79, 2.64, 11.24], [9.43, 1.85, 11.45], [7.14, 6.06, 8.7], [6.52, 9.83, 2.88], [2.29, 3.52, 2.77], [2.78, 6.9, 6.31], [1.3, 1.85, 4.31], [8.98, 10.67, 1.74], [1.22, 3.38, 8.32], [9.42, 11.37, 4.18], [0.6, 9.97, 8.97], [6.58, 5.65, 11.23], [10.41, 1.79, 8.38], [8.0, 11.35, 10.83], [8.46, 0.16, 7.16], [3.72, 8.5, 4.15], [4.76, 4.77, 2.05], [4.17, 4.2, 10.62]], "Te": [[10.79, 10.72, 7.9], [10.75, 3.46, 0.49], [4.99, 9.08, 8.56], [2.96, 4.73, 1.48], [11.03, 7.35, 2.77], [7.4, 1.63, 9.85], [7.34, 3.9, 5.71], [5.43, 0.63, 0.94], [5.81, 8.73, 4.67]]}}, "density": {"method": "The volume that VASP's r²SCAN+rVV10 gave after the learned potential's quench.", "known_error": "It was 4% from the measured density (root mean square) in 45 oxide glasses and dense films.", "g_per_cm3": 4.65}, "thermal_conductivity": {"method": "Calculated by the harmonic theory of Allen and Feldman, in r²SCAN+rVV10 without spin, by our plane-wave PAW DFT code. That relaxed the cell's atoms again at its volume, to 0.003 eV/Å, and found its force constants by perturbation theory, at 500 eV and Γ. They were interpolated to 4×4×4 wavevectors, with the long-ranged forces of the Born charges. A mode's diffusivity sums its couplings to the others by the heat flux, and we gave that sum's delta function a Gaussian's standard deviation of 1 meV, which is four spacings of the lower half of the modes. The modes have Bose–Einstein statistics, and the structure is frozen at every temperature. Anharmonicity, the long free paths of sound waves, any electrons' heat and a film's interfaces are left out.", "known_error": "It usually reads low, and it failed its check on films. For about 55 bulk oxide glasses at room temperature, it gave a median 0.8 of the measured value, and 0.65 to 1.1 for eight in ten. About a quarter of those were measured as diffusivities, which we multiplied by our own heat capacities. For 19 oxide and nitride films the median was 0.8 too, but that range was 0.5 to 1.6, and it predicted the changes between one laboratory's films no better than assuming none. In–Zn and In–Ga–Zn oxides read 0.45 to 0.75, and no oxide of Hf or Zr could be checked. Other temperatures are nearly unchecked, and the cold values can be much lower still, as Si₃N₄'s was at 100 K.", "at_300_k_w_per_m_k": 0.636, "along_x_y_and_z_at_300_k_w_per_m_k": [0.618, 0.633, 0.657], "by_temperature_w_per_m_k": {"100 K": 0.33, "150 K": 0.448, "200 K": 0.531, "250 K": 0.592, "300 K": 0.636, "400 K": 0.694, "500 K": 0.728, "600 K": 0.748}}, "dielectric_response": {"method": "Perturbation theory in r²SCAN+rVV10 by our DFT code, on a shifted 2×2×2 mesh, with the ions' part from the harmonic modes at Γ. One soft mode can dominate that part in a cell.", "known_error": "These weren't themselves checked against measurements. In 356 oxide cells both constants were a median 2% above those of a method in VASP, whose static constant erred by about 25% against measured oxides. That one was 1.6 to 1.8 times too high for five of nine films with much La or Zr, and only 0.4 to 0.6 of the four highest measured constants, those of Nb₂O₅, SrTa₂O₆, LaLuO₃ and a bismuth borate.", "electronic_dielectric_constant": 4.51, "static_dielectric_constant": 23.9, "mean_born_charges_e": {"Nb": 6.23, "O": -2.45, "Te": 4.64}}, "run_times": ["r²SCAN+rVV10 relaxation, perturbation theory with a field and Allen–Feldman sums in our DFT code (104 atoms): 724 s on 16 vCPUs (AMD EPYC)."]}